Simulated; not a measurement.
{"formula": "NiCo2PdTe6", "space_group": "R3", "property": "orbital make-up of the electronic states", "method": {"name": "r²SCAN, with Löwdin's projections of the states", "program": "our DFT code", "known_error": "In our tests on 61 crystals, our DFT code and VASP agreed within 0.05 eV on a centre and 1 point on a share nine times in ten, but another choice of orbitals often changes a share by 10 to 60% of itself, and typically moves a centre by 0.1 eV, or by 0.3 for an early metal's d and 0.7 for a metal's p."}, "notes": ["Our DFT code projects the states on free atoms' orbitals, made orthogonal by Löwdin's method, and our own script averages over energy, so counts and shares are approximate.", "A shell's centre is the mean energy of the middle 80% of its filled states, over all its element's atoms, and its marks are the means around their 10% and 90% points. Its count includes its share of the bonds, so a formally empty shell has one too.", "Energies are from the Fermi level, and states are counted down to −12 eV, or −17 for Te 5s and Te 5p. A shell may have gaps between its marks, so its centre is a mean and needn't be a level. Weight in a distant band can pull a mark far out, and the centre too.", "Densities of states are of both spins, and are converged to about 5%, except beside narrow peaks and in dips. Those at the Fermi level are averaged over about 0.1 eV, so beside a steep edge they take in its tail.", "The rest of the states lies in shells that aren't named, such as most elements' outer s, or in no orbital, as between the atoms. Most metals' empty p shells aren't projected on, so their neighbours' counts and shares take in part of that weight.", "These states are calculated without spin–orbit coupling, which would split Te 5p.", "The remaining notes are on the crystal's structure and ground state.", "r²SCAN can give a metal moments that are too large, or that the real one lacks, and can choose the wrong order."], "values": {"filled_shells": {"Ni 3d": {"electrons_per_atom": 8.8, "centre_eV": -2.39, "lower_mark_eV": -4.0, "upper_mark_eV": -1.2}, "Co 3d": {"electrons_per_atom": 7.9, "centre_eV": -1.81, "lower_mark_eV": -3.8, "upper_mark_eV": -0.8}, "Pd 4d": {"electrons_per_atom": 9.2, "centre_eV": -3.75, "lower_mark_eV": -5.4, "upper_mark_eV": -2.1}, "Te 5s": {"electrons_per_atom": 1.9, "centre_eV": -11.82, "lower_mark_eV": -13.1, "upper_mark_eV": -7.7}, "Te 5p": {"electrons_per_atom": 4.2, "centre_eV": -3.6, "lower_mark_eV": -6.0, "upper_mark_eV": -0.9}}, "states_at_the_fermi_level_per_eV_per_atom": 0.49, "mean_states_per_eV_per_atom_in_ranges_from_the_fermi_level": {"−1.5 to 0 eV": 0.9, "−0.3 to 0 eV": 0.46, "0 to 0.3 eV": 0.53, "0 to 1.5 eV": 0.57}, "shares_at_the_fermi_level_percent": {"Te 5p": 52, "Co 3d": 21, "Ni 3d": 12, "Pd 4d": 6, "Te 5s": 4, "the rest": 4}, "states_at_the_fermi_level_per_eV_per_atom_of_its_element": {"Ni 3d": 0.6, "Co 3d": 0.52, "Pd 4d": 0.3, "Te 5s": 0.033, "Te 5p": 0.42}}, "structure": {"cell": {"a": 6.682, "c": 17.182}, "sites": [["Ni", "3a", 0, 0, 0], ["Co", "3a", 0, 0, 0.199], ["Co", "3a", 0, 0, 0.6956], ["Pd", "3a", 0, 0, 0.4979], ["Te", "9b", -0.0179, 0.3378, 0.935], ["Te", "9b", 0.0406, 0.6817, 0.7646]], "relaxed_in": "r²SCAN", "starting_structure": "a calculated one from the Alexandria database"}, "ground_state": {"method": "r²SCAN", "program": "our DFT code", "energy_above_hull_meV_per_atom": 80, "magnetic_order": "ferromagnetic"}, "notes_on_the_results": {"notes": ["Within 1.5 eV of the Fermi level the density of states, per eV and atom and averaged over about 0.1 eV, is highest (1.50) at −1.25 eV. Within 1.5 eV of the Fermi level it is lowest (0.39) at +0.75 eV."]}, "run_times": {"this_property": ["Our DFT code, r²SCAN single point with density of states (10 atoms, 7×7×7 k-mesh, 12×12×12 k-mesh for the density of states, spin-polarised): 2.5 min on 16 vCPUs (AMD EPYC)."]}}